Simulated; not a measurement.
{"formula": "SrAg2Sb2", "space_group": "P4/nmm", "property": "relaxed structure and formation energy", "method": {"name": "r²SCAN+rVV10", "program": "dft"}, "notes": ["The values with spin–orbit coupling rest on a further run, with no atom moved. All the others leave it out.", "The hull is built from a list of measured and predicted phases of these elements, in the same method. Most of those were relaxed by a learned potential and then loosely by DFT, which in a few left the potential's cell as it was.", "In our tests the cohesive energies of 22 transition metals missed by 0.4 eV per atom on average, and a compound carries its elements' errors in proportion.", "The states at the Fermi level are averaged over about 0.1 eV.", "A label such as Ag1 counts that element's sites, in the structure's order.", "The formation energy is relative to fcc Sr (ferromagnetic in r²SCAN+rVV10, unlike the real metal; the moments lower that metal by about 8 meV per Sr atom), fcc Ag and rhombohedral Sb.", "Our list of phases has no other structure of this formula, so none was compared."], "structure": {"origin_choice": 2, "cell": {"a": 4.647, "c": 11.916}, "sites": [["Sr", "2c", 0.25, 0.25, 0.2371], ["Ag", "2a", 0.75, 0.25, 0], ["Ag", "2c", 0.25, 0.25, 0.6399], ["Sb", "2b", 0.75, 0.25, 0.5], ["Sb", "2c", 0.25, 0.25, 0.8638]], "relaxed_in": "r²SCAN+rVV10", "before_relaxation": {"source": "a calculated one from the Open Quantum Materials Database", "space_group": "P2_1/m", "cell": {"a": 4.748, "b": 4.68, "c": 11.816, "beta": 90.42}, "sites": [["Sr", "2e", 0.237, 0.25, 0.2384], ["Ag", "2e", 0.2472, 0.25, 0.6402], ["Ag", "2e", 0.7845, 0.25, 0.9998], ["Sb", "2e", 0.2793, 0.25, 0.8662], ["Sb", "2e", 0.7477, 0.25, 0.5015]]}}, "values": {"formation_energy_eV_per_atom": -0.491, "energy_above_hull_meV_per_atom": 31, "cohesive_energy_eV_per_atom": 3.27, "band_gap_eV": 0.0, "states_at_fermi_level_per_eV_per_atom": 0.25, "unenhanced_sommerfeld_coefficient_mJ_per_K2_per_mol_of_atoms": 0.59, "density_g_per_cm3": 7.06, "volume_Å3_per_atom": 25.73, "magnetic_order": "none", "formation_energy_with_spin_orbit_eV_per_atom": -0.49, "band_gap_with_spin_orbit_eV": 0.0, "states_at_fermi_level_with_spin_orbit_per_eV_per_atom": 0.26, "dimensions_of_bonding": 3, "is_polar": false, "nearest_neighbours_Å": {"Ag–Sb": 2.67, "Sr–Sb": 3.5}, "neighbours": {"Sr": "8 Sb (4 at 3.50 and 4 at 3.90 Å) and 8 Ag (4 at 3.60 and 4 at 3.66 Å) [1 more Sb at 4.45 Å]", "Ag1": "4 Sb at 2.83 Å, 4 Ag at 3.29 Å and 4 Sr at 3.66 Å", "Ag2": "5 Sb (1 at 2.67 and 4 at 2.86 Å) and 4 Sr at 3.60 Å", "Sb1": "4 Ag at 2.86 Å, 4 Sb at 3.29 Å and 4 Sr at 3.90 Å [distorted cuboctahedron]", "Sb2": "5 Ag (1 at 2.67 and 4 at 2.83 Å) and 4 Sr at 3.50 Å"}, "lowest_mixture_of_other_formulas": [{"formula": "SrAgSb", "space_group": "P6_3/mmc", "share_of_atoms": 0.6, "formation_energy_eV_per_atom": -0.87, "structure_is_by_analogy": true}, {"formula": "Ag", "share_of_atoms": 0.2}, {"formula": "Sb", "share_of_atoms": 0.2}], "energy_above_that_mixture_meV_per_atom": 31}, "notes_on_the_results": {"notes": ["DFT reaches this structure both by itself and after a learned potential has taken the relaxation's first steps. No distortion of lower symmetry was looked for, except any that an order of spins or orbitals brings, so the crystal may be unstable against one.", "The crystal's relaxation began in space group P2_1/m with 10 atoms in the primitive cell, and ended within 0.03 Å of the higher symmetry of space group P4/nmm.", "The relaxed crystal is itself among the listed phases, one built by analogy with a form of SrCu₂Sb₂.", "No lower state came from starting with parallel spins.", "Its electrons could fill whole bands, but these overlap the next by at least 1.21 eV."], "on_the_method": {"known_error": "On compounds with a large volume per atom in our tests, it missed measured formation enthalpies by 0.06 eV per atom and volumes by 1.7% on average. Its competing phases and elements may have used any of our builds. Put on one zero, their energies agreed within 0.13 meV per atom in nine of ten, but about one magnetic run in fifty ended in another state."}}, "run_times": {"relaxation_and_ground_state": ["The learned potential PET-MAD, first guess at the structure, which DFT may not use (10 atoms): 11 s on 4 vCPUs (Intel Xeon).", "r²SCAN+rVV10 single point, 3 runs (10 atoms): from 12 s (120 k-points, light settings) to 17 s (32 k-points, spin-polarised) on 4 vCPUs (AMD EPYC), summing to 46 s.", "r²SCAN+rVV10 single point, 2 runs (10 atoms, 120 k-points, spin-polarised, light settings): 8 to 16 s each on 16 vCPUs.", "r²SCAN+rVV10 relaxation, 5 runs (10 atoms): from 8 s (60 k-points, 4 steps) to 22 s (144 k-points, 8 steps) on 16 vCPUs (AMD EPYC), summing to 79 s.", "r²SCAN+rVV10 single point with band energies (10 atoms, 196 k-points, bands at 254 k-points): 19 s on 16 vCPUs (AMD EPYC).", "r²SCAN+rVV10 single point with density of states (10 atoms, 96 k-points, 768-point k-mesh for the density of states): 18 s on 16 vCPUs (AMD EPYC).", "r²SCAN+rVV10+SOC single point with density of states (10 atoms, 96 k-points, 768-point k-mesh for the density of states): 65 s on 16 vCPUs (AMD EPYC).", "Together these used 58 vCPU-minutes."]}}